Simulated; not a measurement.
{"series": "Guests put into the same voids of amorphous ZrB₂, in which only the guest changes", "guest": "V", "host": "amorphous ZrB₂", "what": "One extra V atom, put in turn into each cell's roomiest void and the roomiest that lies 4.5 Å or more from that, and the lowest way that was found out of the place in which it comes to rest. That can be the site of a host atom, which it has pushed away. These are single hops, often uphill or with neighbours moving too, and not a path across the film.", "method": "Plane-wave PAW DFT in our DFT code, in neutral cells at the host's own lattice, with a Gaussian smearing of 0.1 eV and no vibrational terms. r²SCAN relaxed the atoms to about 0.025 eV/Å, and ran climbing-image elastic bands to 0.06, at the one k-point (¼, ¼, ¼) and without the program's default test that a top has only one unstable direction. Its energies are single points with a search for lower electronic states, on a shifted 2×2×2 mesh, with a smooth cutoff centred on 510 eV, and are extrapolated to no smearing. PBEsol and RPBE have the same structures, scaled to the host's volume in that functional, with no relaxation or search of their own, so a very low barrier can come out negative. They start from r²SCAN's state, or for a foreign guest from V to Ni afresh, with a moment on it.", "search": "The learned potential PET-MAD-S 1.6 let the guest fall, up to six times, to any lower state that it found within 2 Å or behind a barrier under 0.3 eV. It then pulled it in up to 16 directions until it rested in a well 2 Å or more away, and relaxed up to six of those paths. r²SCAN ran up to four of the lowest. From r²SCAN's start, another learned potential then made bands to up to 32 points around the guest, and r²SCAN ran up to three of the lowest. Where r²SCAN met a lower start, both searches proposed again from there, for up to six rounds in all. r²SCAN's lowest band from the last start that moves the guest 1.8 Å or more is given, with any that ends in a well preferred. In 1 of the voids a like guest's result pointed to a much lower path or site, so its path, or its whole structure with this guest in its place, was tried too, with more rounds from any lower start. ", "definitions": "The solution energy is the cell's with the guest, less the host's and that of an atom of the guest's element. Where the host relaxed to a lower state once the guest was taken out, that state is the reference (host_settled_by_eV). The barrier is the path's top over its start, and the top over the element is the sum of those two. Any settling of the glass along the path counts in its top and end. An element's reference is its crystal, relaxed in each functional: body-centred cubic V. A rate is (kT/h) exp(−barrier/kT), with that prefactor assumed, for a guest that is already at the start. It ignores the hop back, and so is no rate of diffusion. Neighbours lie within 0.45 Å of the sum of the two covalent radii. Charges and volumes are Bader's, and are null where the program warned of unstable basins at or beside the guest, and for Be, whose charges proved erratic. Moments are Hirshfeld's, and in a host that is otherwise no magnet a small one on the cell alone may be an artefact. atoms_near lists those within 3.6 Å of the guest, by their x, y and z from it in Å. band is at the one k-point, and gives each image's distance of the guest from its start in Å, and its energy in eV. Of the other bands, an unfinished one was usually stopped as too high, so its top is no saddle, and one to no well ends under 0.05 eV below its top. band's_warnings are the program's own codes. estimated_change_at_a_relaxed_volume_eV comes from the pressures and the bulk modulus, and isn't included in any value.", "lab_check": "This missed its check. It rests on three loose measurements of Cu's activation energy, with a mark of 25% on average. The last probably includes the energy of solution, and our mean top over the element is 58% under it. We found no value that we could use for amorphous Ta–N, Ta–Si–N, Ti–Si–N, W–N or a carbide. In 32 scored cases in metallic glasses the same barrier was on average 53% off, and too low in all. So these single hops' barriers and rates shouldn't be taken for those of long-range diffusion. No solution energy was checked.", "known_errors": "Sites differ, so in nitrides and carbides a case's mean solution energy has a standard error of about 0.24 eV (34% of its typical size), and its mean barrier one of 0.23 eV (18%). In other hosts those are 0.16 eV (26%) and 0.18 eV (16%). A missed path leaves a barrier too high, and a missed site leaves a solution energy too high and usually its barrier too low. A settling of the glass that no run exposed counts as binding, and leaves a solution energy too low. The later rounds of the search lowered the first round's top by over 0.1 eV in 161 of 791 voids. In 5% of hops the motion across the top is chiefly the host's, so the barrier of the guest's own step may differ. In 15 cases, a search twice as hard from another seed moved 90 solution energies by a mean of 0.24 eV (31% of their mean size): 22 down and 14 up by over 0.1 eV, and at worst by 2.0. It moved 88 barriers by a mean of 0.29 eV (22% of their mean size): 22 down and 24 up by over 0.1 eV, and at worst by 2.5. It moved those 15 cases' mean barriers by a mean of 0.16 eV (12% of their mean size). Going from the one k-point to the mesh moved 1309 barriers of voids and vacancies by a mean of 0.05 eV (5% of their mean size), and a 3×3×3 mesh then moved 16 voids' barriers by a mean of 0.02 eV (1% of their mean size). VASP's r²SCAN, on the same structures, differed from 23 barriers by a mean of 0.005 eV (0.5% of their mean size). The test of a top's order left 13 voids' barriers unchanged, 12 of them in metallic glasses. Three more, in trial cells of nitrides, gave no comparison, as the repeat found a lower start. No larger cell was tried.", "the_host": {"cells": "3 periodic cells with no surface, chosen from four or five for a low energy and no strong Bragg peak, though so small a cell can be partly ordered or demixed. Learned potentials quenched them from the melt (NEP89, under 1 GPa, at about 9 and 40 K/ps). The learned PET-MAD-S 1.6 annealed each briefly and kept whichever of 600 or more local disturbances, swaps of unlike atoms among them, lowered it, and r²SCAN relaxed it to about zero stress. Such a glass can still settle further, and a deposited film can be more porous, less pure or crystalline.", "atoms_in_a_cell": {"B": 80, "Zr": 40}, "in_r²SCAN_without_spin": {"density_g_cm3": 5.58, "one_cell's_rough_bulk_modulus_GPa": 190, "states_at_the_Fermi_level_per_eV_and_atom": 0.25, "mean_Bader_charges_e": {"B": -0.79, "Zr": 1.57}}}, "over_the_voids": {"solution_energy_eV": {"count": 6, "mean": {"r²SCAN": -0.08, "PBEsol": -0.17, "RPBE": -0.06}, "r²SCAN's_range": [-0.81, 0.87], "r²SCAN's_standard_error": 0.24, "methods'_agreement_beyond_0.05_eV": {"on_each_member's_sign": {"agree": 4, "disagree": 0, "too_close_to_tell": 2}, "on_each_pair's_order": {"agree": 14, "disagree": 0, "too_close_to_tell": 1}}}, "barrier_eV": {"count": 6, "mean": {"r²SCAN": 2.38, "PBEsol": 2.64, "RPBE": 2.36}, "r²SCAN's_range": [1.13], "r²SCAN's_standard_error": 0.42, "methods'_agreement_beyond_0.05_eV": {"on_each_member's_sign": {"agree": 6, "disagree": 0}, "on_each_pair's_order": {"agree": 14, "disagree": 1}}}, "top_over_the_element_eV": {"count": 6, "mean": {"r²SCAN": 2.3, "PBEsol": 2.46, "RPBE": 2.3}, "r²SCAN's_range": [1.07, 3.93], "r²SCAN's_standard_error": 0.48, "methods'_agreement_beyond_0.05_eV": {"on_each_member's_sign": {"agree": 6, "disagree": 0}, "on_each_pair's_order": {"agree": 13, "disagree": 2}}}}, "voids": [{"cell": 1, "solution_energy_eV": {"r²SCAN": -0.6, "PBEsol": -0.66, "RPBE": -0.58}, "barrier_eV": {"PBEsol": 3.86, "RPBE": 3.63}, "top_over_the_element_eV": {"PBEsol": 3.21, "RPBE": 3.05}, "end_over_start_eV": {"PBEsol": 3.42, "RPBE": 3.18}, "log10_of_the_hop's_rate_per_s": {"100 °C": {"r²SCAN": -37.6, "PBEsol": -39.3, "RPBE": -36.2, "spread": 3.1}, "400 °C": {"r²SCAN": -14.8, "PBEsol": -15.8, "RPBE": -14.0, "spread": 1.8}}, "in_r²SCAN": {"start's_distance_from_the_void_Å": 1.4, "at_the_start": {"neighbours": {"B": {"count": 8, "shortest_Å": 2.12, "mean_Å": 2.34}, "Zr": {"count": 6, "shortest_Å": 2.63, "mean_Å": 3.1}}, "charge_e": 0.95, "volume_Å³": 10.6, "moment_μB": 0.0}, "host_atoms_displaced_over_1_Å_at_the_start": {"B": 5, "Zr": 1}, "rise_in_the_cell's_pressure_on_insertion_GPa": 1.7, "estimated_change_at_a_relaxed_volume_eV": {"solution_energy": -0.07, "barrier": -0.12}, "at_the_top": {"neighbours": {"B": {"count": 5, "shortest_Å": 2.0, "mean_Å": 2.33}, "Zr": {"count": 7, "shortest_Å": 2.69, "mean_Å": 3.04}}, "charge_e": 0.4, "volume_Å³": 13.8, "moment_μB": 1.5, "cell's_moment_μB": 2.0, "moment's_size_in_each_method_μB": {"r²SCAN": 1.5, "PBEsol": 0.0, "RPBE": 0.9}, "atoms_near": "B -1.49 -1.34 0.05; B 2.10 -0.26 -0.12; B -1.04 -1.15 1.66; B -0.87 -1.89 -1.35; Zr 0.15 1.82 1.97; Zr 0.88 -2.55 0.32; B 2.18 -0.68 1.55; Zr 0.93 2.16 -1.55; Zr -1.95 2.24 -0.02; B 2.31 -1.42 -1.36; Zr -2.40 -0.09 -1.90; B 2.89 0.28 -1.56; B -1.50 0.05 2.96; Zr -3.29 -0.34 1.04; Zr 0.69 -1.28 3.24"}, "moving_most_across_the_top": "the guest", "at_the_end": {"neighbours": {"B": {"count": 5, "shortest_Å": 2.02, "mean_Å": 2.24}, "Zr": {"count": 8, "shortest_Å": 2.42, "mean_Å": 3.07}}, "charge_e": 0.51, "volume_Å³": 12.4, "moment_μB": 0.5, "cell's_moment_μB": 0.6, "moment's_size_in_each_method_μB": {"r²SCAN": 0.5, "PBEsol": 0.0, "RPBE": 0.0}}, "jump_Å": 2.73, "neighbours_left_behind": 8, "other_atoms_that_moved_over_1_Å": ["B 1.1"], "band": [[0.0, 0.0], [0.0, 0.18], [0.0, 0.1], [0.0, 0.09], [0.1, 0.27], [0.6, 1.47], [1.0, 2.77], [1.5, 3.54], [2.0, 3.76], [2.5, 3.5], [2.7, 3.35]], "other_bands'_tops_eV": ["3.76", "4.38 (unfinished)", "5.78 (unfinished)", "6.15 (unfinished)"], "moved_with_spin": true, "rise_in_the_cell's_pressure_from_start_to_top_GPa": 1.14}}, {"cell": 1, "took_the_site_of_a_host_atom": "B", "solution_energy_eV": {"r²SCAN": -0.04, "PBEsol": -0.21, "RPBE": -0.1}, "barrier_eV": {"r²SCAN": 2.93, "PBEsol": 3.7, "RPBE": 2.98}, "top_over_the_element_eV": {"r²SCAN": 2.89, "PBEsol": 3.5, "RPBE": 2.87}, "end_over_start_eV": {"r²SCAN": 2.63, "PBEsol": 3.19, "RPBE": 2.69}, "log10_of_the_hop's_rate_per_s": {"100 °C": {"r²SCAN": -26.7, "PBEsol": -37.1, "RPBE": -27.3, "spread": 10.4}, "400 °C": {"r²SCAN": -8.8, "PBEsol": -14.6, "RPBE": -9.1, "spread": 5.8}}, "in_r²SCAN": {"start's_distance_from_the_void_Å": 1.5, "at_the_start": {"neighbours": {"B": {"count": 6, "shortest_Å": 2.17, "mean_Å": 2.35}, "Zr": {"count": 7, "shortest_Å": 2.74, "mean_Å": 3.05}}, "charge_e": 0.85, "volume_Å³": 11.8, "moment_μB": 0.0, "atoms_near": "B 1.89 1.01 0.30; B -1.13 0.56 -1.82; B 1.95 -0.53 0.99; B -1.41 0.71 1.70; B -0.87 2.08 -1.03; B 1.52 0.89 2.02; Zr -0.02 -1.42 2.35; B -0.74 -2.73 0.26; Zr 1.25 1.51 -2.10; Zr -2.64 -1.19 0.45; Zr 0.21 2.90 0.84; Zr 1.75 -2.66 -0.12; Zr -1.08 -1.91 -2.32; Zr -3.05 1.47 -0.34"}, "host_atoms_displaced_over_1_Å_at_the_start": {"B": 2}, "rise_in_the_cell's_pressure_on_insertion_GPa": 1.48, "estimated_change_at_a_relaxed_volume_eV": {"solution_energy": -0.06, "barrier": -0.45}, "at_the_top": {"neighbours": {"B": {"count": 6, "shortest_Å": 2.07, "mean_Å": 2.32}, "Zr": {"count": 6, "shortest_Å": 2.46, "mean_Å": 2.95}}, "charge_e": 0.73, "volume_Å³": 11.1, "moment_μB": 0.0, "atoms_near": "B 1.52 -1.37 -0.30; B 0.83 -1.56 1.26; B -1.48 -0.98 -1.31; B -2.07 -1.18 0.22; Zr -2.09 1.29 0.11; B 0.85 2.22 0.66; B -0.17 1.69 2.00; Zr 2.54 0.61 -0.76; Zr -1.18 -0.56 2.50; Zr 0.28 -0.47 -2.98; B -1.35 1.66 -2.22; B 1.31 -2.89 0.07; Zr 2.10 0.51 2.39; Zr 0.62 2.94 -1.73; B 1.04 -1.77 2.91"}, "moving_most_across_the_top": "B, 2.1 Å from the guest", "at_the_end": {"neighbours": {"B": {"count": 6, "shortest_Å": 2.1, "mean_Å": 2.34}, "Zr": {"count": 6, "shortest_Å": 2.33, "mean_Å": 2.9}}, "charge_e": 0.64, "volume_Å³": 11.0, "moment_μB": 0.0}, "jump_Å": 2.87, "neighbours_left_behind": 8, "other_atoms_that_moved_over_1_Å": ["B 1.7", "Zr 1.6", "B 1.3", "B 1.1"], "band": [[0.0, 0.0], [0.0, 0.3], [0.1, 0.4], [0.5, 0.21], [0.2, 0.48], [0.3, 0.99], [1.1, 1.62], [1.5, 2.15], [2.2, 2.45], [2.6, 2.73], [2.9, 2.42]], "other_bands'_tops_eV": ["4.52 (unfinished)", "4.55 (unfinished)", "5.35 (unfinished)"], "moved_with_spin": false, "rise_in_the_cell's_pressure_from_start_to_top_GPa": 3.24}}, {"cell": 2, "solution_energy_eV": {"r²SCAN": 0.17, "PBEsol": 0.1, "RPBE": 0.19}, "barrier_eV": {"r²SCAN": 1.45, "RPBE": 1.5}, "top_over_the_element_eV": {"r²SCAN": 1.62, "PBEsol": 1.79, "RPBE": 1.69}, "end_over_start_eV": {"r²SCAN": 0.2, "PBEsol": 0.35, "RPBE": 0.3}, "log10_of_the_hop's_rate_per_s": {"100 °C": {"r²SCAN": -6.7, "PBEsol": -9.9, "RPBE": -7.3, "spread": 3.2}, "400 °C": {"r²SCAN": 2.3, "PBEsol": 0.5, "RPBE": 1.9, "spread": 1.8}}, "in_r²SCAN": {"start's_distance_from_the_void_Å": 0.7, "at_the_start": {"neighbours": {"B": {"count": 5, "shortest_Å": 2.23, "mean_Å": 2.41}, "Zr": {"count": 7, "shortest_Å": 2.69, "mean_Å": 3.01}}, "charge_e": 0.36, "volume_Å³": 14.1, "moment_μB": 1.4, "cell's_moment_μB": 1.6, "moment's_size_in_each_method_μB": {"r²SCAN": 1.4, "PBEsol": 0.0, "RPBE": 0.7}, "atoms_near": "B 1.22 0.98 1.59; B 2.05 -0.26 0.91; B -1.24 1.80 0.72; B -0.33 1.23 2.11; Zr 1.53 1.18 -1.87; Zr -2.26 -0.29 1.48; B -1.87 -2.03 -0.37; Zr 0.45 -1.27 2.45; B 1.58 -1.44 -1.97; Zr -1.85 1.52 -1.86; Zr 0.55 -2.99 -0.17; Zr -0.82 -1.48 -2.56; B -3.13 -0.88 -0.76; B 2.57 -1.86 1.30"}, "host_atoms_displaced_over_1_Å_at_the_start": {"B": 1}, "rise_in_the_cell's_pressure_on_insertion_GPa": 1.35, "estimated_change_at_a_relaxed_volume_eV": {"solution_energy": -0.04, "barrier": -0.07}, "at_the_top": {"neighbours": {"B": {"count": 5, "shortest_Å": 2.25, "mean_Å": 2.44}, "Zr": {"count": 7, "shortest_Å": 2.47, "mean_Å": 3.04}}, "charge_e": 0.58, "volume_Å³": 12.8, "moment_μB": 1.5, "cell's_moment_μB": 1.7, "moment's_size_in_each_method_μB": {"r²SCAN": 1.5, "PBEsol": 0.0, "RPBE": 0.7}}, "moving_most_across_the_top": "the guest", "at_the_end": {"neighbours": {"B": {"count": 6, "shortest_Å": 2.15, "mean_Å": 2.27}, "Zr": {"count": 7, "shortest_Å": 2.41, "mean_Å": 2.97}}, "charge_e": 0.67, "volume_Å³": 11.1, "moment_μB": 0.1, "cell's_moment_μB": 0.2}, "jump_Å": 2.49, "neighbours_left_behind": 7, "other_atoms_that_moved_over_1_Å": ["B 1.8", "B 1.7", "B 1.0"], "band": [[0.0, 0.0], [0.1, 0.09], [0.1, 0.94], [0.2, 1.19], [0.2, 0.3], [0.4, 0.49], [0.7, 1.19], [1.3], [1.8, 1.32], [2.3, 0.62], [2.5, 0.34]], "other_bands'_tops_eV": ["1.84", "2.65 (unfinished)", "2.65 (unfinished)", "2.86 (unfinished)"], "moved_with_spin": true, "rise_in_the_cell's_pressure_from_start_to_top_GPa": 0.88}}, {"cell": 2, "solution_energy_eV": {"r²SCAN": 0.87, "PBEsol": 0.97, "RPBE": 0.95}, "barrier_eV": {"r²SCAN": 3.06, "PBEsol": 2.94, "RPBE": 2.92}, "top_over_the_element_eV": {"r²SCAN": 3.93, "PBEsol": 3.91, "RPBE": 3.87}, "end_over_start_eV": {"r²SCAN": 2.34, "PBEsol": 2.0, "RPBE": 2.17}, "log10_of_the_hop's_rate_per_s": {"100 °C": {"r²SCAN": -28.4, "PBEsol": -26.9, "RPBE": -26.5, "spread": 1.9}, "400 °C": {"r²SCAN": -9.7, "PBEsol": -8.9, "RPBE": -8.7, "spread": 1.0}}, "in_r²SCAN": {"start's_distance_from_the_void_Å": 0.7, "at_the_start": {"neighbours": {"B": {"count": 6, "shortest_Å": 2.14, "mean_Å": 2.4}, "Zr": {"count": 6, "shortest_Å": 2.44, "mean_Å": 2.85}}, "charge_e": 0.66, "volume_Å³": 11.4, "moment_μB": 1.2, "cell's_moment_μB": 1.5, "moment's_size_in_each_method_μB": {"r²SCAN": 1.2, "PBEsol": 0.0, "RPBE": 0.4}, "atoms_near": "B -0.95 -1.67 -0.94; B 0.42 -1.08 -2.06; B 1.94 -0.47 -1.34; Zr 0.18 2.39 0.44; B 0.38 0.73 2.31; B 0.87 -0.86 2.16; B -1.32 1.00 1.96; Zr -1.73 -1.56 1.47; Zr 1.26 -2.43 0.41; Zr -2.77 0.95 -0.04; B -1.22 2.12 -1.63; Zr 2.81 0.43 1.02; Zr 1.02 1.43 -2.68; B -1.27 -1.60 -2.61; B 1.86 -2.10 -1.89; B -1.10 -3.31 -0.38; B 1.55 2.09 2.41"}, "host_atoms_displaced_over_1_Å_at_the_start": {"B": 1}, "rise_in_the_cell's_pressure_on_insertion_GPa": 1.73, "estimated_change_at_a_relaxed_volume_eV": {"solution_energy": -0.07, "barrier": -0.08}, "at_the_top": {"neighbours": {"B": {"count": 8, "shortest_Å": 2.0, "mean_Å": 2.3}, "Zr": {"count": 5, "shortest_Å": 2.32, "mean_Å": 2.92}}, "charge_e": 0.69, "volume_Å³": 10.4, "moment_μB": 0.0, "atoms_near": "B -1.34 -1.38 0.54; B -1.00 0.63 -1.67; B -1.39 1.53 -0.19; B 0.70 1.01 -1.70; B 1.88 -0.09 -1.09; Zr 1.54 -0.33 1.71; B 1.95 1.50 -0.65; B -0.41 -1.79 1.86; Zr 0.02 -1.57 -2.16; B 2.34 -1.50 -0.30; Zr -1.63 0.69 2.27; B -2.05 -2.45 -0.47; Zr -3.17 -0.14 -0.68; B -0.13 0.83 -3.16; Zr 0.53 -3.43 0.11; B 2.70 -1.18 -2.03"}, "moving_most_across_the_top": "the guest", "at_the_end": {"neighbours": {"B": {"count": 8, "shortest_Å": 1.99, "mean_Å": 2.25}, "Zr": {"count": 5, "shortest_Å": 2.46, "mean_Å": 2.82}}, "charge_e": 0.71, "volume_Å³": 9.7, "moment_μB": 0.0}, "jump_Å": 2.83, "neighbours_left_behind": 8, "other_atoms_that_moved_over_1_Å": [], "band": [[0.0, 0.0], [0.2, 0.98], [0.3, 1.81], [0.5, 1.42], [1.0, 1.07], [1.1, 0.99], [1.2, 1.07], [1.6, 2.1], [2.2, 3.06], [2.6, 2.59], [2.8, 2.28]], "other_bands'_tops_eV": ["3.32", "3.32 (unfinished)", "3.88 (unfinished)"], "proposed_paths_that_gave_no_band": 1, "moved_with_spin": true, "rise_in_the_cell's_pressure_from_start_to_top_GPa": 0.79}}, {"cell": 3, "solution_energy_eV": {"r²SCAN": -0.06, "PBEsol": -0.21, "RPBE": -0.02}, "barrier_eV": {"r²SCAN": 1.13, "PBEsol": 1.57, "RPBE": 1.22}, "top_over_the_element_eV": {"r²SCAN": 1.07, "PBEsol": 1.36, "RPBE": 1.19}, "end_over_start_eV": {"r²SCAN": 0.84, "PBEsol": 0.99, "RPBE": 0.82}, "log10_of_the_hop's_rate_per_s": {"100 °C": {"r²SCAN": -2.4, "PBEsol": -8.2, "RPBE": -3.5, "spread": 5.8}, "400 °C": {"r²SCAN": 4.7, "PBEsol": 1.4, "RPBE": 4.0, "spread": 3.3}}, "in_r²SCAN": {"start's_distance_from_the_void_Å": 0.2, "at_the_start": {"neighbours": {"B": {"count": 7, "shortest_Å": 2.17, "mean_Å": 2.31}, "Zr": {"count": 5, "shortest_Å": 2.53, "mean_Å": 2.73}}, "charge_e": 0.74, "volume_Å³": 10.1, "moment_μB": 0.0, "atoms_near": "B 1.95 0.94 -0.17; B -0.42 0.88 1.96; B -1.27 -0.14 -1.79; B -0.94 -0.83 1.83; B 0.89 1.74 1.06; B 0.17 -2.08 1.21; Zr 1.77 -1.59 -0.86; Zr -2.55 0.53 0.16; B -0.78 2.38 1.17; Zr -1.59 -2.23 -0.44; Zr -0.34 2.29 -1.55; B -0.42 -1.51 -2.36; Zr 1.73 -0.32 2.39; B 3.38 -0.13 0.32; B -2.44 0.98 -2.43"}, "host_atoms_displaced_over_1_Å_at_the_start": {}, "rise_in_the_cell's_pressure_on_insertion_GPa": 1.4, "estimated_change_at_a_relaxed_volume_eV": {"solution_energy": -0.04, "barrier": -0.11}, "at_the_top": {"neighbours": {"B": {"count": 7, "shortest_Å": 2.12, "mean_Å": 2.41}, "Zr": {"count": 6, "shortest_Å": 2.61, "mean_Å": 3.22}}, "charge_e": 0.96, "volume_Å³": 11.8, "moment_μB": 1.6, "cell's_moment_μB": 1.9, "moment's_size_in_each_method_μB": {"r²SCAN": 1.6, "PBEsol": 0.7, "RPBE": 1.1}, "atoms_near": "B 1.60 -0.50 1.30; B 2.02 -0.69 -0.33; B 0.48 0.56 2.11; B -1.83 -1.26 -1.01; Zr -1.29 1.77 -1.42; B 1.11 1.91 -1.45; B 2.34 0.99 -0.73; B -1.22 1.24 2.01; B -0.98 -0.27 2.80; Zr 1.14 -2.76 0.38; B -0.90 -2.56 -1.50; Zr -2.92 -0.49 0.94; B 0.48 1.16 -3.04; B -3.02 -0.15 -1.64; B 3.04 -1.36 0.89; Zr 2.00 -0.84 -2.71; Zr -1.17 -0.72 -3.21; B -1.40 -1.93 2.57"}, "moving_most_across_the_top": "the guest", "at_the_end": {"neighbours": {"B": {"count": 8, "shortest_Å": 2.07, "mean_Å": 2.34}, "Zr": {"count": 5, "shortest_Å": 2.62, "mean_Å": 3.01}}, "charge_e": 0.89, "volume_Å³": 10.7, "moment_μB": 0.0}, "jump_Å": 2.05, "neighbours_left_behind": 6, "other_atoms_that_moved_over_1_Å": [], "band": [[0.0, 0.0], [0.1, 0.28], [0.1, 0.44], [0.2, 0.41], [0.4, 0.55], [0.8, 0.77], [1.5, 1.2], [2.0, 1.13], [2.0, 1.1], [2.0, 0.95]], "other_bands'_tops_eV": ["1.20", "1.20", "2.33 (unfinished)", "2.68 (unfinished)", "3.75 (unfinished)"], "moved_with_spin": true, "rise_in_the_cell's_pressure_from_start_to_top_GPa": 1.22}}, {"cell": 3, "solution_energy_eV": {"r²SCAN": -0.81, "PBEsol": -1.03, "RPBE": -0.82}, "barrier_eV": {"r²SCAN": 1.96, "PBEsol": 2.06, "RPBE": 1.91}, "top_over_the_element_eV": {"r²SCAN": 1.15, "PBEsol": 1.03, "RPBE": 1.09}, "end_over_start_eV": {"r²SCAN": 1.75, "PBEsol": 1.98, "RPBE": 1.76}, "log10_of_the_hop's_rate_per_s": {"100 °C": {"r²SCAN": -13.6, "PBEsol": -14.9, "RPBE": -12.9, "spread": 2.0}, "400 °C": {"r²SCAN": -1.5, "PBEsol": -2.3, "RPBE": -1.1, "spread": 1.2}}, "in_r²SCAN": {"start's_distance_from_the_void_Å": 0.9, "at_the_start": {"neighbours": {"B": {"count": 8, "shortest_Å": 2.16, "mean_Å": 2.32}, "Zr": {"count": 7, "shortest_Å": 2.75, "mean_Å": 3.07}}, "charge_e": 0.91, "volume_Å³": 10.4, "moment_μB": 0.0, "atoms_near": "B 1.00 0.89 1.70; B -1.10 -0.01 -1.87; B -1.20 1.62 -0.93; B -0.70 -1.70 -1.25; B 0.54 -2.28 -0.16; B 2.18 0.72 0.56; B -2.07 -1.11 -0.52; B 2.14 1.15 -1.08; Zr 1.49 -1.16 -1.99; Zr -2.49 0.75 0.92; Zr 0.60 2.88 0.07; B -0.11 2.05 2.20; Zr 1.70 -1.69 1.83; Zr -1.43 -2.33 1.55; Zr 0.34 1.93 -2.75; Zr -0.38 0.10 3.46; B -2.01 -2.79 -0.89"}, "host_atoms_displaced_over_1_Å_at_the_start": {"B": 3}, "rise_in_the_cell's_pressure_on_insertion_GPa": 1.17, "estimated_change_at_a_relaxed_volume_eV": {"solution_energy": -0.03, "barrier": -0.04}, "at_the_top": {"neighbours": {"B": {"count": 6, "shortest_Å": 2.16, "mean_Å": 2.32}, "Zr": {"count": 7, "shortest_Å": 2.58, "mean_Å": 3.04}}, "charge_e": 0.71, "volume_Å³": 11.6, "moment_μB": 0.0, "atoms_near": "B 0.33 -1.71 1.28; B -0.26 1.94 1.10; B 0.30 0.67 -2.14; B -2.11 -0.10 1.06; B -1.12 -1.16 1.77; B 1.93 0.23 -1.55; Zr -1.81 -1.70 -0.69; Zr 2.48 -0.84 0.80; Zr 1.27 2.34 -0.64; Zr -1.99 1.84 -0.49; Zr 0.78 -1.66 -2.70; B -0.36 2.16 -2.44; B -1.02 -2.84 1.45; Zr -1.24 0.89 3.09; B 3.38 0.85 -0.55; B -3.52 -0.18 0.20"}, "moving_most_across_the_top": "B, 2.3 Å from the guest", "at_the_end": {"neighbours": {"B": {"count": 7, "shortest_Å": 2.29, "mean_Å": 2.47}, "Zr": {"count": 6, "shortest_Å": 2.57, "mean_Å": 2.88}}, "charge_e": 0.63, "volume_Å³": 12.1, "moment_μB": 0.0}, "jump_Å": 2.79, "neighbours_left_behind": 9, "other_atoms_that_moved_over_1_Å": ["B 2.1", "B 1.6"], "band": [[0.0, 0.0], [0.1, 0.37], [0.2, 1.16], [0.3, 0.61], [0.5, 0.48], [1.0, 1.15], [1.7, 1.29], [2.0, 1.4], [2.4, 1.81], [2.6, 1.66], [2.8, 1.55]], "other_bands'_tops_eV": ["3.06 (unfinished)", "3.83 (unfinished)", "1.97 (unfinished)"], "moved_with_spin": false, "rise_in_the_cell's_pressure_from_start_to_top_GPa": 0.63}}], "run_times": ["a search for paths on the learned potential PET-MAD-S 1.6 (121 atoms): 2,694 s on 16 vCPUs (AMD EPYC).", "r²SCAN relaxations and elastic bands in our DFT code, for a guest in a void, 16 runs (121 atoms): 38 to 292 s each on one H100.", "searches for saddles and their ends with a learned potential, and not DFT, 8 runs (121 atoms): 32 to 140 s each on one shared H100.", "a search for paths on the learned potential PET-MAD-S 1.6 (121 atoms): 1,111 s on 4 vCPUs (AMD EPYC).", "searches for lower electronic states, and single points in r²SCAN, PBEsol and RPBE, in our DFT code, 8 runs (120 to 121 atoms): 23 to 77 s each on one H100.", "r²SCAN relaxation of an element's crystal in our DFT code (1 atoms): 10 s on 8 vCPUs (AMD EPYC).", "PBEsol relaxation of an element's crystal in our DFT code (1 atoms): 8 s on 8 vCPUs (AMD EPYC).", "RPBE relaxation of an element's crystal in our DFT code (1 atoms): 8 s on 8 vCPUs (AMD EPYC).", "searches for lower electronic states, and single points in r²SCAN, PBEsol and RPBE, in our DFT code (120 atoms): 20 s on one H200."]}